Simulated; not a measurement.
{"property": "XPS core-level shifts at a defect", "host": "Hf₀.₅Zr₀.₅O₂ in hafnia's polar orthorhombic form, with Hf and Zr in alternate (001) planes", "formula": "HfZrO4", "space_group": "Pc", "defect": "N on a site of O", "symbol": "N_O(-1)", "charge": -1, "series": ["Core-level shifts of the host's atoms around a guest on a site of O in Hf₀.₅Zr₀.₅O₂ in hafnia's polar orthorhombic form, with Hf and Zr in alternate (001) planes"], "method": "Every value is calculated by DFT, and not measured, in the plane-wave PAW program VASP 6.6.1. The cell has 144 sites, on a lattice from r²SCAN in our DFT code, with one mean-value k-point, a cutoff of 410 eV and the PAW files Hf_sv_GW, N, O and Zr_sv. The start is the lowest state of this charge in an earlier search of many sites, shapes and spins, in r²SCAN and HSE06. Its relaxation is in the meta-GGA r²SCAN, as a closed shell. That state's bonds, charges and core levels are used to choose at most three atoms, within 5.5 Å of the defect. On that structure, r²SCAN, the screened hybrid HSE06 and the GGA PBEsol give each one's binding energy as the difference of two total energies (ΔSCF), without and with a whole core hole. Its electron leaves the cell, the valence electrons relax, and the atoms and the other core electrons are held. The hole has no spin, and there is no spin–orbit coupling. Such an energy holds a constant of the PAW file, so only its shift is given, from a reference in the same supercell. Our own code aligns each cell with the perfect one by its far atoms' core levels, and takes out the potential of a charged defect's images, as Kumagai and Oba's point charges (Phys. Rev. B 89, 195205) in the crystal's calculated static permittivity. Bader charges are from critic2, with the smooth valence density summed in the whole density's basins, so they can differ from all-electron ones. The warm-ups start from neutral atoms' density, which in a charged cell draws a harmless warning from VASP's mixer (BRMIX).", "definitions": "A positive shift is to a higher binding energy. It's that between two peaks of one sample, with one Fermi level, in the limit of few defects. A defect that moves the Fermi level also moves all the peaks together, which isn't counted. A charged defect's own potential is counted, with no screening by free carriers or by a nearby defect of the other sign. The initial-state part is from the Kohn–Sham core level in the ground state, and the screening part is the rest, which is negative where the electrons screen the hole better than at the reference. The final state is the one that an SCF with a closed shell reached, and there are no satellites, widths or intensities. Few atoms lie beside a dilute defect, so a shift doesn't show that its peak could be seen. A small v is a vacancy.", "lab_check": "This method missed its lab check, whose mark was a mean miss of 25%. On 36 shifts of a host's atom with one or two known bonds changed, r²SCAN's mean miss was 0.63 eV, or 56% of the measured shifts' mean size (59% in HSE06 and 52% in PBEsol). Of the 34 that were measured at 0.3 eV or more, it gave 33 the right sign and 1 almost no shift, but it gave the smaller shift of Si–H in silicon the wrong sign. All are lines of O, C, Si, Ge or As, so no metal's line was checked, and none was measured at a lone defect in a bulk crystal. They are of the same bond at a surface, at an interface or in a film, where its strain, screening and charge differ. Our shift was too large in 13 of the 14 where our defect was charged (mostly O–H), and too small in 15 of the 22 where it was neutral. On 6 shifts between two forms of a guest, mostly in heavily doped or implanted samples, r²SCAN's mean miss was 2.55 eV (89%), with every sign right. Most of that miss is from two shifts in SiO₂ between forms of opposite charge, which it made about 2.5 times too large.", "known_error": "In our tests in r²SCAN, a cell about twice as large moved 35 shifts at 16 charged defects by a mean 0.02 eV (1.5% of their mean size) and at most 0.08, and 12 shifts at 6 neutral ones by a mean 0.04 eV (6%) and at most 0.15, at a deep defect in silicon. A cutoff of 600 eV with harder PAW files for the light elements moved 20 shifts by a mean 0.01 eV (0.7%). Like atoms' core levels in the perfect cells differ by up to 0.04 eV, and mostly by under 0.01, so a shift of under 0.1 eV means little. Searching 61 defects again, with three times the random moves, found a lower state at 7 of their 183 stable charges (4%).", "notes": ["N's own line isn't given, as this defect is the reference for N's other forms in this crystal.", "In our tests on a few gas molecules, this PAW file for Hf, with its frozen core, made Hf 4f shifts from the HfO₂ molecule's line about 0.3 eV (19%) larger than all-electron ΔSCF's in PySCF."], "lines": [{"line": "Zr 3d", "atom": "Zr3", "which": "the Zr whose bonds the defect changes most, or one of several such, which is on or near a site of its own, 2.1 Å from the nearest part of the defect", "neighbours_in_r²SCAN": "6 O at 2.08 to 2.29 Å and 1 N at 2.10 Å", "Bader_charge_in_r²SCAN_e": 2.6, "against": "the line of Zr in the perfect crystal", "shift_eV": {"r²SCAN": -0.71, "HSE06": -0.75, "PBEsol": -0.66}, "agreement_between_methods": "The three methods agree on the sign. They span 0.09 eV, or 13% of their mean size.", "parts_in_r²SCAN_eV": {"initial_state": -0.56, "screening": -0.15}, "alignment_and_images_included_in_r²SCAN_eV": -0.13, "reference_sites_in_r²SCAN": [{"neighbours": "7 O at 2.04 to 2.26 Å", "Bader_charge_e": 2.67}]}, {"line": "O 1s", "atom": "O18", "which": "of the O at and around the defect, the one with the largest initial-state shift, which is on or near a site of its own, 4.2 Å from the nearest part of the defect", "neighbours_in_r²SCAN": "2 Hf at 2.10 to 2.12 Å and 1 Zr at 2.14 Å", "Bader_charge_in_r²SCAN_e": -1.33, "against": "the line of O on the same kind of site in the perfect crystal", "shift_eV": {"r²SCAN": -0.27, "HSE06": -0.29, "PBEsol": -0.26}, "shift_from_the_mean_line_of_all_its_sites_eV": {"r²SCAN": -0.5, "HSE06": -0.53, "PBEsol": -0.49}, "agreement_between_methods": "The three methods agree on the sign. They span 0.03 eV, or 11% of their mean size.", "parts_in_r²SCAN_eV": {"initial_state": -0.24, "screening": -0.03}, "alignment_and_images_included_in_r²SCAN_eV": -0.12, "reference_sites_in_r²SCAN": [{"share": 0.25, "neighbours": "2 Hf at 2.12 to 2.24 Å and 2 Zr at 2.15 to 2.26 Å", "Bader_charge_e": -1.34, "shift_from_the_mean_eV": 0.21}, {"share": 0.25, "neighbours": "2 Hf at 2.13 to 2.25 Å and 2 Zr at 2.13 to 2.26 Å", "Bader_charge_e": -1.34, "shift_from_the_mean_eV": 0.23}, {"is_this_atom's": true, "share": 0.25, "neighbours": "2 Hf at 2.04 to 2.13 Å and 1 Zr at 2.17 Å", "Bader_charge_e": -1.32, "shift_from_the_mean_eV": -0.22}, {"share": 0.25, "neighbours": "2 Zr at 2.04 to 2.16 Å and 1 Hf at 2.13 Å", "Bader_charge_e": -1.32, "shift_from_the_mean_eV": -0.22}]}, {"line": "Hf 4f", "atom": "Hf2", "which": "the Hf whose bonds the defect changes most, or one of several such, which is on or near a site of its own, 2.1 Å from the nearest part of the defect", "neighbours_in_r²SCAN": "6 O at 2.05 to 2.25 Å and 1 N at 2.09 Å", "Bader_charge_in_r²SCAN_e": 2.61, "against": "the line of Hf in the perfect crystal", "shift_eV": {"r²SCAN": -0.55, "HSE06": -0.58, "PBEsol": -0.51}, "agreement_between_methods": "The three methods agree on the sign. They span 0.07 eV, or 13% of their mean size.", "parts_in_r²SCAN_eV": {"initial_state": -0.45, "screening": -0.1}, "alignment_and_images_included_in_r²SCAN_eV": -0.13, "reference_sites_in_r²SCAN": [{"neighbours": "7 O at 2.04 to 2.25 Å", "Bader_charge_e": 2.66}]}], "structure_in_r²SCAN": {"shape": "One N lies on a 4-fold site of O, with 2 Hf at 2.09 to 2.18 Å, 2 Zr at 2.10 to 2.17 Å and 4 O at 2.57 to 2.69 Å. The site of O that holds N is of kind 1 of 4, which has 2 Hf at 2.12 to 2.24 Å and 2 Zr at 2.15 to 2.26 Å in the perfect crystal.", "largest_force_eV_per_Å": 0.03, "triplet_above_the_closed_shell_at_this_structure_and_k_point_eV": 4.31, "nearest_and_most_shifted_atoms": {"columns": "atom, x, y and z (Å from the defect's middle), Bader charge (e), and initial-state shift (eV; Hf 4f, O 1s and Zr 3d) from its own site in the perfect crystal, or for one of the defect's own atoms from its reference", "rows": ["N1 0.000 0.000 0.000 -1.66 –", "Hf2 1.374 -0.953 -1.249 +2.61 -0.45", "Zr3 1.046 1.332 1.244 +2.60 -0.56", "Zr4 -1.518 -0.949 1.226 +2.62 -0.42", "Hf5 -1.193 1.320 -1.252 +2.62 -0.36", "O6 -0.705 2.417 0.515 -1.32 -0.22", "O7 -0.170 0.008 -2.581 -1.34 -0.16", "O8 -0.182 -0.003 2.598 -1.34 -0.18", "O9 -2.662 0.417 -0.015 -1.34 -0.18", "O10 2.694 0.359 -0.009 -1.33 -0.16", "O11 1.949 -2.010 0.530 -1.32 -0.19", "O12 -0.718 -2.728 0.562 -1.32 -0.20", "O13 0.497 2.408 -2.035 -1.33 -0.16", "O14 0.506 -2.664 -1.987 -1.33 -0.16", "O15 -2.126 -2.009 -1.995 -1.33 -0.10", "O16 2.456 0.389 -2.527 -1.35 -0.16", "O17 1.934 3.058 0.505 -1.33 -0.22", "O18 -2.129 3.051 -1.980 -1.33 -0.24", "O19 -2.125 -2.005 3.108 -1.33 -0.24"]}, "primitive_cell_Å": ["0.0000 5.0511 0.0000", "-0.0077 0.0000 5.0781", "5.2654 0.0000 -0.0080"], "supercell_matrix": [[-2, 1, -1], [1, -2, -1], [-1, -2, 1]], "nearest_image_Å": 12.5}, "run_times": ["r²SCAN relaxation in VASP, with core levels and a triplet's single point (144 atoms): 1,362 s on 16 vCPUs (AMD EPYC).", "r²SCAN relaxation of the perfect cell in VASP, with core levels (144 atoms): 748 s on 16 vCPUs (AMD EPYC).", "r²SCAN single point in VASP, and its Bader charges in critic2, 2 runs (144 atoms): 243 to 322 s each on 16 vCPUs (AMD EPYC).", "r²SCAN single points without a core hole and with each, in VASP, from a semilocal warm-up, 4 runs (144 atoms): 438 to 1,243 s each on 16 vCPUs (AMD EPYC, Intel Xeon).", "HSE06 single point without a core hole, in VASP, from a semilocal warm-up, 2 runs (144 atoms): 1,276 to 1,847 s each on 16 vCPUs (AMD EPYC).", "HSE06 single point with a core hole, in VASP, from a semilocal warm-up, 9 runs (144 atoms): 931 to 1,467 s each on 16 vCPUs (AMD EPYC, Intel Xeon).", "PBEsol single points without a core hole and with each, in VASP, from a semilocal warm-up, 4 runs (144 atoms): 208 to 744 s each on 16 vCPUs (AMD EPYC).", "PBEsol single point without a core hole, in VASP, from a semilocal warm-up (144 atoms): 122 s on 16 vCPUs (AMD EPYC)."]}